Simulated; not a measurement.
{"formula": "YSnTe3", "space_group": "C2/m", "property": "relaxed structure and formation energy", "method": {"name": "r²SCAN+rVV10", "program": "dft"}, "notes": ["A learned potential took the relaxation's first steps, and DFT finished it. No distortion of lower symmetry was looked for, except any that an order of spins or orbitals brings, so the crystal may be unstable against one.", "The values with spin–orbit coupling rest on a further run, with no atom moved. All the others leave it out.", "The hull is built from a list of measured and predicted phases of these elements, in the same method. Most of those were relaxed by a learned potential and then loosely by DFT, which in a few left the potential's cell as it was.", "In our tests the cohesive energies of 22 transition metals missed by 0.4 eV per atom on average, and a compound carries its elements' errors in proportion.", "A label such as Te1 counts that element's sites, in the structure's order.", "The formation energy is relative to hcp Y (ferromagnetic in r²SCAN+rVV10, unlike the real metal; the moments lower that metal by about 40 meV per Y atom), grey Sn and trigonal Te.", "Our list of phases has no other structure of this formula, so none was compared."], "caution": "Some of these results are doubtful; see the notes after them.", "values": {"formation_energy_eV_per_atom": -0.893, "energy_above_hull_meV_per_atom": 71, "cohesive_energy_eV_per_atom": 3.96, "band_gap_eV": 0.0, "states_at_fermi_level_per_eV_per_atom": 0.06, "unenhanced_sommerfeld_coefficient_mJ_per_K2_per_mol_of_atoms": 0.14, "density_g_per_cm3": 5.91, "volume_Å3_per_atom": 33.18, "magnetic_order": "none", "formation_energy_with_spin_orbit_eV_per_atom": -0.884, "band_gap_with_spin_orbit_eV": 0.0, "states_at_fermi_level_with_spin_orbit_per_eV_per_atom": 0.07, "dimensions_of_bonding": 3, "is_polar": false, "nearest_neighbours_Å": {"Te–Te": 2.83, "Sn–Te": 2.85, "Y–Te": 3.07}, "neighbours": {"Y": "7 Te at 3.07 to 3.32 Å", "Sn": "5 Te (1 at 2.85, 2 at 3.06 and 2 at 3.49 Å) and 1 Sn at 3.25 Å", "Te1": "1 Te at 2.83 Å, 2 Sn at 3.06 Å and 1 Y at 3.32 Å", "Te2": "3 Y (1 at 3.07 and 2 at 3.16 Å) and 2 Sn at 3.49 Å", "Te3": "1 Sn at 2.85 Å and 3 Y (2 at 3.07 and 1 at 3.21 Å)"}, "lowest_mixture_of_other_formulas": [{"formula": "SnTe", "space_group": "Fm-3m", "share_of_atoms": 0.4, "formation_energy_eV_per_atom": -0.283, "structure_is_from": "the Materials Project"}, {"formula": "Y2Te3", "space_group": "Fddd", "share_of_atoms": 0.333, "formation_energy_eV_per_atom": -1.685, "structure_is_from": "the Materials Project"}, {"formula": "YTe3", "space_group": "Cmcm", "share_of_atoms": 0.267, "formation_energy_eV_per_atom": -1.081, "structure_is_from": "the Materials Project"}], "energy_above_that_mixture_meV_per_atom": 71}, "structure": {"cell": {"a": 18.605, "b": 4.51, "c": 8.158, "beta": 104.19}, "sites": [["Y", "4i", 0.2191, 0, 0.2472], ["Sn", "4i", 0.4528, 0, 0.3042], ["Te", "4i", 0.0354, 0, 0.1743], ["Te", "4i", 0.1692, 0, 0.5793], ["Te", "4i", 0.3333, 0, 0.009]], "relaxed_in": "r²SCAN+rVV10", "before_relaxation": {"source": "a calculated one from the Alexandria database", "space_group": "C2/m", "cell": {"a": 18.728, "b": 4.576, "c": 8.215, "beta": 104.46}, "sites": [["Y", "4i", 0.2194, 0, 0.2485], ["Sn", "4i", 0.4534, 0, 0.3024], ["Te", "4i", 0.0368, 0, 0.1752], ["Te", "4i", 0.1694, 0, 0.5799], ["Te", "4i", 0.3319, 0, 0.0069]]}}, "notes_on_the_results": {"notes": ["The states at the Fermi level are averaged over about 0.1 eV. Its bands overlap so little that this average may be what gives it most of them, so they and the Sommerfeld coefficient are only rough.", "Through its 7 Te, Y shares a face with 1 Sn, edges with 6 Y, and corners with 8 Sn. Through its 5 Te, Sn shares a face with 1 Y, edges with 2 Sn, and corners with 8 Y.", "No lower state came from starting with parallel spins.", "It has no gap, as the valence and conduction bands overlap, by at least 0.19 eV.", "With spin–orbit coupling it has no gap, as the valence and conduction bands overlap by at least 0.19 eV. Without it there is none, as they overlap by at least 0.19 eV. The two overlaps come from different k-points, so a change in them needn't all be the coupling's.", "Its bands, in r²SCAN+rVV10, touch or overlap only slightly, and that functional can close a real gap."], "on_the_method": {"known_error": "On compounds with a large volume per atom in our tests, it missed measured formation enthalpies by 0.06 eV per atom and volumes by 1.7% on average. Its competing phases and elements may have used any of our builds. Put on one zero, their energies agreed within 0.13 meV per atom in nine of ten, but about one magnetic run in fifty ended in another state."}}, "run_times": {"relaxation_and_ground_state": ["The learned potential PET-MAD, first guess at the structure, which DFT may not use (10 atoms): 17 s on 4 vCPUs (AMD EPYC).", "r²SCAN+rVV10 single point (10 atoms, 36 k-points, spin-polarised): 16 s on 4 vCPUs (AMD EPYC).", "r²SCAN+rVV10 single point, 4 runs (10 atoms): from 7 s (120 k-points, light settings) to 13 s (288 k-points) on 16 vCPUs (AMD EPYC), summing to 38 s.", "r²SCAN+rVV10 relaxation, 2 runs (10 atoms): 8 s (135 k-points, 2 steps) and 15 s (64 k-points, 7 steps) on 16 vCPUs (AMD EPYC).", "r²SCAN+rVV10 single point with band energies, 3 runs (10 atoms, 135 k-points): from 10 s (bands at 26 k-points) to 16 s (bands at 225 k-points) on 16 vCPUs (AMD EPYC), summing to 38 s.", "r²SCAN+rVV10 single point with density of states (10 atoms, 80 k-points, 640-point k-mesh for the density of states): 16 s on 16 vCPUs (AMD EPYC).", "r²SCAN+rVV10+SOC single point with density of states (10 atoms, 80 k-points, 640-point k-mesh for the density of states): 56 s on 16 vCPUs (AMD EPYC).", "r²SCAN+rVV10+SOC single point with band energies (10 atoms, 80 k-points, bands at 14 k-points): 18 s on 16 vCPUs (AMD EPYC).", "Together these used 53 vCPU-minutes."]}}